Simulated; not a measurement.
{"formula": "SmCdB5O10", "space_group": "P2_1/c", "property": "effective masses", "method": {"name": "r²SCAN without spin–orbit coupling or phonons, as the bare bands' conductivity masses, averaged over each edge's carriers at 300 K", "program": "Our DFT code and BoltzTraP2 26.3.1"}, "notes": ["A carrier's mass is the harmonic mean over directions.", "The distance to the next band is the least at one k-point, among the states within 0.1 eV of the edge.", "Real 4f levels, which are left out, can lie within the gap, and then take the place of a band edge.", "Coordinates of k are in the reciprocal axes of the conventional cell.", "The remaining notes are on the crystal's structure and ground state.", "Sm is calculated as trivalent, with its 4f electrons held in the core, so their moment and levels are left out. Its PAW file is pslibrary's, regenerated with an added f projector that was set by agreement with VASP.", "Sm's empty 4f level may really lie below the conduction band, and narrow the gap.", "The gap in r²SCAN is usually too narrow, unless a real 4f level lies inside it."], "caution": "Some of these results are doubtful; see the notes after them.", "values": {"electron_mass_mₑ": 0.72, "electron_masses_by_direction_mₑ": {"at 11° from c": 0.63, "along b": 0.72, "at 11° from the normal to the bc plane": 0.86}, "electron_density_of_states_mass_mₑ": 0.71, "effective_density_of_conduction_states_at_300_K_per_cm3": 1.5e+19, "conduction_bottom_at": "Γ", "distance_to_the_next_conduction_band_eV": 0.71, "hole_mass_mₑ": 10, "hole_masses_by_direction_mₑ": {"at 20° from the normal to the bc plane": 7.8, "along b": 9.7, "along [10−1]": 15}, "hole_density_of_states_mass_mₑ": 10, "effective_density_of_valence_states_at_300_K_per_cm3": 8.2e+20, "valence_top_at": "zone-boundary point k = (0.5, 0.5, 0)", "distance_to_the_next_valence_band_eV": 0.0}, "structure": {"cell": {"a": 8.578, "b": 7.889, "c": 12.588, "beta": 130.53}, "sites": [["Sm", "4e", 0.0479, 0.1792, 0.2375], ["Cd", "4e", 0.4705, 0.5955, 0.8711], ["B", "4e", 0.077, 0.676, 0.5961], ["B", "4e", 0.1471, 0.6054, 0.9901], ["B", "4e", 0.2789, 0.0309, 0.0578], ["B", "4e", 0.3321, 0.5739, 0.2485], ["B", "4e", 0.4699, 0.1763, 0.9049], ["O", "4e", 0.0225, 0.733, 0.9747], ["O", "4e", 0.1041, 0.1155, 0.9256], ["O", "4e", 0.1257, 0.5611, 0.8776], ["O", "4e", 0.1855, 0.7058, 0.2192], ["O", "4e", 0.2164, 0.5317, 0.6372], ["O", "4e", 0.2904, 0.5327, 0.1178], ["O", "4e", 0.306, 0.0822, 0.7977], ["O", "4e", 0.333, 0.6183, 0.5128], ["O", "4e", 0.4139, 0.1683, 0.4191], ["O", "4e", 0.4585, 0.1387, 0.1484]], "relaxed_in": "r²SCAN", "starting_structure": "a measured one from the Crystallography Open Database"}, "ground_state": {"method": "r²SCAN", "program": "our DFT code", "energy_above_hull_meV_per_atom": 0, "magnetic_order_without_4f_moments": "none"}, "notes_on_the_results": {"notes": ["Two bands meet at the valence top, to within 5 meV."], "on_the_method": {"known_error": "We have no test on bands as narrow as its holes', whose masses depend strongly on the functional, and whose real carriers often hop as small polarons."}}, "run_times": {"this_property": ["Our DFT code, r²SCAN single point with band energies, 6 runs (68 atoms, 3×3×3 k-mesh): from 15 s (bands at 1 k-point) to 4.3 min (bands at 320 k-points) on 16 vCPUs, summing to 11 min.", "BoltzTraP2, band interpolation and Boltzmann transport (68 atoms, 13 bands, 376 irreducible k-points): 6 s on 4 vCPUs (AMD EPYC).", "Together these used 3.0 vCPU-hours."]}}